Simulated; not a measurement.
{"formula": "HgCdO2", "space_group": "R-3m", "property": "doping limits", "method": {"name": "r²SCAN supercells of the charged native defects, at one k-point, corrected for their size, and set against HSE06's band edges", "program": "VASP 6.6.1, with our DFT code for the band edges and the permittivity, and pydefect 0.10.1 for the correction", "known_error": "Where two crystals' limits differed by 0.75 eV or more, the one with the lower value had reached the higher measured carrier density in 26 of 26 p-type pairs, mostly against three oxides, and 36 of 47 n-type ones, and in wide gaps the limits can be too hopeful by 0.7 eV or more."}, "notes": ["The limits are from vacancies of Hg, Cd and O; interstitial Hg, Cd and O; the antisites O on Hg, O on Cd, Hg on O and Cd on O. Net charges are in brackets, with any spin. With its electrons paired, each is taken at its usual charges, or, if it has none, at growing charges of both signs, up to one that is too great for it, and beyond 4 only as far as its ions' full charges lead. Unpaired electrons are tried where one of those states has a level for them. A listed state needn't be the defect's stable one anywhere in the gap, and at a high charge may include carriers that the host traps beside it. The supercell has 48 atoms, and its images lie 9.6 Å apart. There, at one mean-value k-point, away from Γ, VASP relaxed 49 defect structures with PBEsol, and then, with r²SCAN, each defect's best at each charge that it held. A relaxation stops, often at its first step in the second functional, once it is predicted to gain under 4 meV more in the first or 8 meV in the second, and that gain is counted. One that runs out of steps may have up to 50 meV left. The size correction (after Kumagai and Oba) uses a static permittivity of 7.4 to 10.5 by axis.", "A limit is the Fermi level at which the first of these native defects costs nothing, and says nothing of whether a dopant dissolves or is shallow.", "The remaining notes are on the crystal's structure and ground state.", "The gap of an oxide of Zn, Cd, In or tetravalent Sn in r²SCAN is often half the real one."], "values": {"host_band_gap_eV": 1.92, "p_type_limit_above_valence_band_eV": 0.07, "n_type_limit_below_conduction_band_eV": -1.08, "growth_for_these_limits": "the one that needs the least gas"}, "structure": {"cell": {"a": 3.49, "c": 18.682}, "sites": [["Hg", "3a", 0, 0, 0], ["Cd", "3b", 0, 0, 0.5], ["O", "6c", 0, 0, 0.1057]], "relaxed_in": "r²SCAN", "starting_structure": "a calculated one from the Materials Project"}, "ground_state": {"method": "r²SCAN", "program": "our DFT code", "energy_above_hull_meV_per_atom": 0, "magnetic_order": "none"}, "notes_on_the_results": {"notes": ["Aligned by the mean electrostatic potential, HSE06's valence-band top lies 0.70 eV below r²SCAN's, and its conduction-band bottom 0.35 eV above r²SCAN's, whose gap is 0.87 eV with the supercell's settings. These values leave out spin–orbit coupling, which widens the ground state's gap by 0.04 eV. The chemical potentials are bounded by the crystal's competing phases, calculated in our DFT code with r²SCAN at 0 K, and by O₂ at 1000 K and 1 bar, with free energies from CODATA and the NIST-JANAF tables. Any lower form of its own formula is ignored.", "p-type limit: 0.07 eV, counted from the valence-band top into the gap. With the Fermi level there, Hg on O (2+) costs nothing. By HSE06's edges that is too near the edge to tell whether p-type doping is hindered. This is with chemical potentials, counted from the elements at 0 K, of 0.00 eV for Hg, −1.61 eV for Cd and −0.90 eV for O, in equilibrium with elemental Hg and solid CdO from the Materials Project. By these energies the crystal can't form from O₂ at 1000 K and 1 bar (−1.10 eV for O), so the growth that needs the least of that gas is taken, whether or not it is the best. For p-type doping it is usually the worst.", "In that growth, with the Fermi level at the valence-band top, the formation energies, in the order in which the donors would pin it, are −0.14 eV for Hg on O (2+), 0.71 eV for Cd on O (2+), 0.95 eV for interstitial Cd (2+), 1.02 eV for interstitial Hg (2+), 1.78 eV for interstitial Hg (+, spin 1/2) and 1.79 eV for O on Hg (+, spin 1/2). Hg on O (2+) has 2 O at 2.23 to 2.66 Å, 1 Hg at 2.53 Å and 2 Cd at 2.72 Å, where O had 1 Hg at 1.97 Å and 3 Cd at 2.31 Å (of which 1 Cd is now 3.04 Å away), and lies 0.8 Å off the site, and 2 Cd atoms have moved 0.7 Å away from the defect's site.", "n-type limit: −1.08 eV, counted from the conduction-band bottom into the gap, and so inside the band. Only with the Fermi level there would interstitial O (2−) cost nothing. This is in the same growth.", "In that growth, with the Fermi level at the conduction-band bottom, the formation energies, in the order in which the acceptors would pin it, are 2.17 eV for interstitial O (2−), 2.41 eV for the Hg vacancy (2−), 2.71 eV for the Cd vacancy (2−), 3.83 eV for O on Hg (2−), 2.19 eV for interstitial O (−, spin 1/2), 2.63 eV for the Hg vacancy (−, spin 1/2), 5.34 eV for O on Cd (2−), 3.00 eV for O on Hg (−, spin 1/2) and 5.14 eV for O on Cd (−, spin 1/2). Where a defect costs more at a greater charge, by these energies it never takes that charge with the Fermi level in the gap. Interstitial O (2−) has 3 Hg at 2.24 Å and 1 Cd at 2.26 Å.", "The O vacancy (2+), the O vacancy (+), O on Hg (2+), O on Cd (2+), O on Cd (+), Hg on O (4+), Hg on O (3+), Cd on O (4+) and Cd on O (3+) are left out, since each doesn't hold that charge here, and takes electrons from the valence band or from distant atoms. O on Hg (4−), O on Hg (3−), O on Cd (4−), O on Cd (3−), Hg on O (2−), Hg on O (−), Cd on O (2−) and Cd on O (−) are left out, since each doesn't hold that charge here, and gives electrons to the conduction band or to distant atoms. Whether a defect holds a charge was tested only in PBEsol or r²SCAN, so a state that is left out might be held with the Fermi level between r²SCAN's band edge and HSE06's. Both limits lie beyond r²SCAN's own band edges, so such a state could pin the Fermi level sooner. Far inside a band, a charge state that wasn't calculated can form first. So may one that the defect doesn't hold at the band's edge. Such a limit can therefore be too hopeful, by up to about 1 eV."]}, "run_times": {"this_property": ["Our DFT code, HSE06 single point (4 atoms, 256 k-points): 15 s on 16 vCPUs (AMD EPYC).", "Our DFT code, r²SCAN single point with band energies (4 atoms, 432 k-points, bands at 4 k-points): 5 s on 4 vCPUs (AMD EPYC).", "Our DFT code, r²SCAN DFPT Γ-point phonons, permittivity and Born charges with their ground state (4 atoms, 432 k-points, 1,372-point k-mesh for the density and further k-points of its own for the field's response): 41 s on 16 vCPUs (AMD EPYC).", "pydefect, finite-size charge corrections, 64 runs: 2 to 3 s each on 4 vCPUs (AMD EPYC), summing to 2.3 min.", "Its runs, timed or not, include those on the perfect crystal, and any on an element, but not those behind its hull of competing phases."]}}